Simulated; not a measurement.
{"formula": "Sr2CuPdO4", "space_group": "P4/mmm", "property": "a calculation that gave no result", "of": {"calculation": "magnetocrystalline anisotropy", "settings": {"functional": "r2SCAN", "self-consistent": false}}, "method": {"name": "magnetocrystalline anisotropy, for the crystal as relaxed in r²SCAN+U (U = 3 eV on Cu)", "program": "dft"}, "notes": ["The remaining notes are on the crystal's structure and ground state.", "In our tests on ten oxides and oxychlorides of divalent Cu, the gap in r²SCAN with a U missed measured ones by 0.4 eV on average, and was from 1.0 too narrow to 0.4 too wide.", "r²SCAN+U can choose the wrong magnetic order, or give one to a crystal that really has none.", "Where Cu is beyond divalent, the gap and the moments can be false: r²SCAN with a U gave both to LaCuO₃, whose films are paramagnetic metals (Wang et al., arXiv:2504.07369, 2025)."], "structure": {"cell": {"a": 5.628, "c": 3.442}, "sites": [["Sr", "2e", 0, 0.5, 0.5], ["Cu", "1a", 0, 0, 0], ["Pd", "1c", 0.5, 0.5, 0], ["O", "4j", 0.2431, 0.2431, 0]], "relaxed_in": "r²SCAN+U (U = 3 eV on Cu)", "starting_structure": "a calculated one, made by putting other elements into a structure from the Materials Project or the Crystallography Open Database and relaxing it with the learned potential PET-OMat"}, "ground_state": {"method": "r²SCAN+U", "program": "dft", "energy_above_hull_meV_per_atom": 39, "magnetic_order": "antiferromagnetic"}, "notes_on_the_results": {"notes": ["The anisotropy is not settled, since r²SCAN loses the gap that the crystal has in its ground state; and since the spins' response to spin–orbit coupling could not be solved in second variation. The finest k-mesh has 216 points, with a smearing of 0.1 eV."]}, "run_times": {"this_calculation": ["r²SCAN single point with force-theorem magnetic anisotropy, stopped by an error (16 atoms, 64 k-points, spin-polarised): 36 s on 16 vCPUs (AMD EPYC).", "r²SCAN single point (16 atoms, 64 k-points, spin-polarised): 25 s on 4 vCPUs (AMD EPYC).", "r²SCAN single point (16 atoms, 216 k-points, spin-polarised): 22 s on 16 vCPUs (AMD EPYC).", "pymatgen, Ewald sums of magnetic dipoles: 2 s on 4 vCPUs (AMD EPYC).", "Together these used 17 vCPU-minutes."]}}